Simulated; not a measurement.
{"formula": "Pb2CuO2BrCl", "space_group": "Cm", "property": "band gap", "method": {"name": "HSE06, without phonons or spin–orbit coupling, but for the values that name the coupling", "program": "dft", "known_error": "In our tests on nine magnetic oxides of copper, HSE06's gap was always wider than the measured one, by 1.4 eV on average."}, "notes": ["Whether the gap is direct is judged in the zone of the magnetic cell, which is twice as large as the crystal's primitive cell and folds its bands.", "That is with the moments along c, and is only an estimate, since a magnet's band edges may be other states in the two methods.", "The remaining notes are on the crystal's structure and ground state.", "r²SCAN binds monovalent Cu in oxides too weakly against divalent Cu and the metal, by about 0.1 eV for each Cu atom in our test against measurement. So it makes Cu₂O unstable against CuO and Cu, though the real one is stable. r²SCAN binds monovalent Cu in halides too weakly against divalent Cu and the metal, by 0.3 to 0.5 eV for each Cu atom in our tests against measurement. So it makes the real CuCl, CuBr and CuI unstable, and halides with less Cu too stable.", "r²SCAN+rVV10 can choose the wrong magnetic order, or give one to a crystal that really has none."], "structure": {"cell": {"a": 11.522, "b": 3.791, "c": 7.602, "beta": 122.19}, "sites": [["Pb", "2a", 0, 0, 0], ["Pb", "2a", 0.3749, 0, 0.5195], ["Cu", "2a", 0.186, 0, 0.7527], ["O", "2a", 0.0065, 0, 0.6966], ["O", "2a", 0.3682, 0, 0.82], ["Br", "2a", 0.7528, 0, 0.0583], ["Cl", "2a", 0.6266, 0, 0.4818]], "relaxed_in": "r²SCAN+rVV10", "starting_structure": "a calculated one from the Open Quantum Materials Database"}, "values": {"band_gap_eV": 2.12, "gap_type": "indirect", "least_direct_gap_eV": 2.27, "band_gap_with_spin_orbit_eV": 2.09, "sizes_of_the_largest_moments_within_atomic_spheres_μB": {"Cu": 0.69}}, "ground_state": {"method": "r²SCAN+rVV10", "program": "dft", "energy_above_hull_meV_per_atom": 27, "band_gap_eV": 0.7, "band_gap_with_spin_orbit_eV": 0.66, "magnetic_order": "antiferromagnetic"}, "notes_on_the_results": {"notes": ["The gap with spin–orbit coupling is HSE06's, less the 0.03 eV that the coupling takes from the gap in r²SCAN+rVV10 on this structure."]}, "run_times": {"this_property": ["HSE06 single point with band energies (14 atoms, 30 k-points, bands at 9 k-points, spin-polarised): 80 s on 16 vCPUs (Intel Xeon)."]}}